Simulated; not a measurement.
{"material": "Al0.75Sc0.25N with Mg on 2.08% of the cation sites and O on 2.08% of the anion sites, stress-free", "series": ["Wurtzites with 1 Mg on cation sites and 1 O on anion sites, in a cell of 48 formula units, stress-free: the host changes", "Al0.75Sc0.25N with 1 X on cation sites and 1 O on anion sites, in a cell of 48 formula units, stress-free: the element X changes", "Al0.75Sc0.25N with n Mg on cation sites and n O on anion sites, in a cell of 48 formula units, stress-free: the number n changes"], "method": "Plane-wave PAW DFT in our DFT code, with static nuclei, in a neutral periodic cell of 48 formula units, Al35Sc12MgN47O. Structures were searched with the learned potential PET-MAD, which also proposed the steps, and relaxed on r²SCAN+rVV10's forces at the k-point (¼, ¼, ¼). Values in r²SCAN, PBEsol and LDA are each relaxed again in that functional, on its own lattice, and HSE06's are single points on the r²SCAN+rVV10 structures. Energies, gaps and charges are taken on four k-points that include Γ, after a search for lower electronic states, which also tries spin in the main method, and in the others if the gap is narrow. A gap is between the last filled and the first empty level there, a defect's included. The smooth cutoff is centred at 570 eV, or 510 eV in HSE06. The cell's size and c/a are free, and it keeps its hexagonal shape. The cations are in one fixed quasi-random arrangement. Coordinations are Hoppe's effective ones, with their weighted bond lengths. The dopants' and vacancies' sites aren't searched again in the reversed state, so it can differ in energy. Uniform reversal is a climbing elastic band on which the columns of atoms along c are held in step. The atoms are otherwise free. A barrier is its top over the starting state. That top wasn't tested for a second unstable direction, so a lower way may lie beside it. The polarisation is half the charge that a reversal moves along c, by Berry phases. Those phases, and the images' and the reversed state's energies, are at (¼, ¼, ¼). The steepest slope is the field along c at which the band's own path would run downhill throughout. Nothing is relaxed in a field, so it only estimates the intrinsic coercive field. Real films switch by nuclei and moving walls, at lower fields. The free path holds no atoms, and its barrier depends on the cell's size. It was searched with PET-MAD, on which its way between the saddles rests. The other methods have only the saddle that is highest in the main one.", "known_errors": ["The checks against measurements give mean differences, for r²SCAN+rVV10 unless another method is named. Our marks were set beforehand. A value's is in brackets, and changes between compositions or stresses have to be within 50% of their size, with 80% going the right way.", "The polarisation, against the remanent one of AlScN, AlBN, AlYN, AlGdN, GaScN and ZnMgO films: 7% off on 15 values (mark 10%); the changes are 37% off; 6 of 6 go the right way. This met our marks.", "The steepest slope of a uniform reversal's energy against its polarisation, in stress-free cells, against alloy films' coercive fields: 4.0 times as large on 9 values (mark 50%). This missed our marks. In clamped AlScN it's 6 times. Films switch by nuclei and moving walls.", "That slope's relative changes, against those of coercive fields: the changes are 39% off; 12 of 14 go the right way. This met our marks.", "Barriers have no measured values. Other dopants weren't checked, nor the effects of vacancies.", "VASP's r²SCAN+rVV10 differs by 1% on 6 barriers (of 228 meV per formula unit on average).", "In undoped crystals, on 24 barriers (of 409 meV per formula unit on average), the differences from the RPA are 3% for r²SCAN+rVV10, 4% for r²SCAN, 8% for PBEsol, 4% for LDA and 2% for HSE06.", "The free path is searched twice, the second time harder, and the lower sound one is kept. ", "Our DFT code warns that the Berry phases' mesh is coarse, but 2×2×4 k-points changed 7 polarisations by 0.2% at most.", "Another quasi-random arrangement of the dopants changed 12 uniform barriers by 4% on average, and 19 meV per formula unit at most."], "starting_state": {"r²SCAN+rVV10": {"a_A": 3.222, "c_A": 5.006, "c_over_a": 1.554, "mean_u": 0.3908, "least_and_most_buckling_of_a_column_A": [0.34, 0.63], "volume_per_cation_site_A3": 22.5, "by_element": {"Al": {"coordination": 4.0, "bond_A": 1.901, "bader_charge_e": 2.5}, "Sc": {"coordination": 4.0, "bond_A": 2.071, "bader_charge_e": 1.89}, "Mg": {"coordination": 4.0, "bond_A": 2.035, "bader_charge_e": 1.7}, "N": {"coordination": 3.8, "bond_A": 1.931, "bader_charge_e": -2.34}, "O": {"coordination": 3.6, "bond_A": 1.966, "bader_charge_e": -1.59}}}, "gap_eV": {"r²SCAN+rVV10": 3.76, "HSE06": 4.68}}, "uniform_reversal": {"by the layered hexagonal structure": {"motion": "Each buckled layer flattens, and buckles the other way.", "barrier_meV_per_formula_unit": {"r²SCAN+rVV10": 120.1, "r²SCAN": 129.2, "PBEsol": 88.7, "LDA": 83.2, "HSE06": 118.7}, "polarisation_uC_per_cm2": {"r²SCAN+rVV10": 116.3, "r²SCAN": 116.6, "PBEsol": 114.9, "LDA": 115.9}, "steepest_slope_as_a_field_there_and_back_MV_per_cm": {"r²SCAN+rVV10": [17.0, 16.6], "r²SCAN": [18.0, 17.7], "PBEsol": [13.1, 12.9], "LDA": [12.7, 12.5]}, "reversed_state's_energy_meV_per_formula_unit": {"r²SCAN+rVV10": 11.3, "r²SCAN": 11.0, "PBEsol": 9.8, "LDA": 10.3}, "r²SCAN+rVV10": {"anions'_mean_travel_against_the_cations_A": 1.098, "effective_charge_of_an_anion_over_that_travel_e": -2.97, "images": {"charge_switched_uC_per_cm2": [0.0, 7.8, 17.9, 33.2, 54.6, 83.4, 122.4, 153.8, 180.2, 200.3, 214.8, 224.9, 232.5], "energy_meV_per_formula_unit": [0.0, 8.3, 30.4, 65.8, 100.8, 115.3, 112.3, 119.8, 106.2, 74.4, 41.6, 19.6, 11.3], "largest_force_left_eV_per_A": 0.04}}, "top": {"r²SCAN+rVV10": {"a_A": 3.367, "c_A": 4.371, "c_over_a": 1.298, "mean_u": 0.5329, "least_and_most_buckling_of_a_column_A": [-0.16, -0.09], "volume_per_cation_site_A3": 21.46, "by_element": {"Al": {"coordination": 4.2, "bond_A": 1.941, "bader_charge_e": 2.51}, "Sc": {"coordination": 4.7, "bond_A": 2.096, "bader_charge_e": 1.88}, "Mg": {"coordination": 4.5, "bond_A": 2.054, "bader_charge_e": 1.71}, "N": {"coordination": 4.2, "bond_A": 1.973, "bader_charge_e": -2.35}, "O": {"coordination": 4.0, "bond_A": 1.997, "bader_charge_e": -1.68}}}, "gap_eV": {"r²SCAN+rVV10": 2.28, "HSE06": 3.14}}}}, "lowest_free_path_found": {"search": "PET-MAD relaxed 10 paths, towards 1 reversed state. The one that was kept, by its r²SCAN+rVV10 top, began as the route by the layered hexagonal structure, taken by single columns. It has 20 high summits in PET-MAD, of which r²SCAN+rVV10 refined 1.", "barrier_meV_per_formula_unit": {"r²SCAN+rVV10": 75.6, "r²SCAN": 73.9, "PBEsol": 71.5, "LDA": 73.1, "HSE06": 73.1}, "r²SCAN+rVV10": {"barrier_eV_per_cell": 3.63, "barrier_over_the_lowest_uniform_one": 0.63, "columns_at_the_top": {"under a fifth of the way": 10, "on their way": 1, "over four fifths of the way": 13}}, "top": {"r²SCAN+rVV10": {"a_A": 3.246, "c_A": 4.974, "c_over_a": 1.532, "mean_u": 0.5191, "least_and_most_buckling_of_a_column_A": [-0.61, 0.62], "volume_per_cation_site_A3": 22.7, "by_element": {"Al": {"coordination": 3.9, "bond_A": 1.897, "bader_charge_e": 2.5}, "Sc": {"coordination": 4.0, "bond_A": 2.077, "bader_charge_e": 1.89}, "Mg": {"coordination": 3.9, "bond_A": 2.019, "bader_charge_e": 1.7}, "N": {"coordination": 3.8, "bond_A": 1.929, "bader_charge_e": -2.34}, "O": {"coordination": 3.3, "bond_A": 1.954, "bader_charge_e": -1.61}}}, "gap_eV": {"r²SCAN+rVV10": 2.97, "HSE06": 3.85}}}, "changes": {"from": "AlN with Sc on 25% of the cation sites, stress-free", "the barrier to uniform reversal by the layered hexagonal structure, in meV per formula unit": {"r²SCAN+rVV10": 2.7, "r²SCAN": 2.4, "PBEsol": 3.3, "LDA": 3.4, "HSE06": 3.4, "methods_agree_on_the_sign": "yes"}, "the barrier on the lowest free path found, in meV per formula unit": {"r²SCAN+rVV10": 0.4, "r²SCAN": 0.7, "PBEsol": 0.1, "LDA": -0.3, "HSE06": 0.8, "methods_agree_on_the_sign": "too close to tell"}, "the polarisation that reverses by the layered hexagonal structure, in μC/cm²": {"r²SCAN+rVV10": -0.6, "r²SCAN": -0.7, "PBEsol": -0.7, "LDA": -0.7, "methods_agree_on_the_sign": "yes"}}, "r²SCAN+rVV10_structure_at_the_top_by_the_layered_hexagonal_structure": {"cell_A": [[10.102, 0.0, 0.0], [0.0, 11.665, 0.0], [0.0, 0.0, 8.742]], "fractional_positions": {"Al": "0.9968 0.0042 0.9641; 0.1572 0.2521 0.9660; 0.9978 0.1651 0.2145; 0.1656 0.4112 0.2082; 0.9934 0.0035 0.4642; 0.1585 0.2505 0.4613; 0.9968 0.1669 0.7133; 0.1550 0.4151 0.7183; 0.9976 0.4987 0.9657; 0.1584 0.9249 0.2240; 0.9994 0.4987 0.4599; 0.1567 0.7522 0.4707; 0.9921 0.6637 0.7091; 0.1572 0.9189 0.7043; 0.3287 0.1707 0.2125; 0.5009 0.4152 0.2120; 0.5049 0.2491 0.4586; 0.3310 0.4966 0.9602; 0.5067 0.7457 0.9564; 0.5033 0.9182 0.2156; 0.5053 0.7526 0.4708; 0.5073 0.9158 0.7124; 0.8371 0.2509 0.9559; 0.6731 0.1636 0.2238; 0.6723 0.9981 0.4618; 0.8355 0.2478 0.4718; 0.6724 0.1628 0.7058; 0.8382 0.4179 0.7103; 0.6737 0.5046 0.9629; 0.8351 0.7495 0.9619; 0.8378 0.9192 0.2164; 0.6715 0.4991 0.4642; 0.8366 0.7542 0.4646; 0.6766 0.6695 0.7081; 0.8370 0.9168 0.7113", "Sc": "0.1538 0.7513 0.9600; 0.3287 0.9958 0.9685; 0.5075 0.2505 0.9761; 0.3352 0.9994 0.4652; 0.3283 0.1716 0.7179; 0.5102 0.4170 0.7194; 0.3340 0.6668 0.2168; 0.3284 0.4910 0.4681; 0.3321 0.6705 0.7142; 0.6741 0.9972 0.9687; 0.8358 0.4100 0.2189; 0.6696 0.6712 0.2210", "Mg": "0.9958 0.6656 0.2195", "N": "0.9966 0.0048 0.2338; 0.1612 0.2479 0.2287; 0.0001 0.1649 0.4837; 0.1512 0.4089 0.4850; 0.9992 0.0033 0.7299; 0.1496 0.2549 0.7351; 0.9960 0.1677 0.9796; 0.1636 0.4166 0.9779; 0.0123 0.4946 0.2309; 0.9988 0.6639 0.4835; 0.1510 0.9145 0.4720; 0.9981 0.5012 0.7314; 0.1496 0.7579 0.7227; 0.9861 0.6585 0.9757; 0.1503 0.9221 0.9939; 0.3336 0.0018 0.2289; 0.5020 0.2472 0.2324; 0.3309 0.1804 0.4751; 0.5138 0.4108 0.4784; 0.3301 0.9870 0.7261; 0.5144 0.2414 0.7307; 0.3206 0.1742 0.9855; 0.5043 0.4292 0.9822; 0.3322 0.4855 0.2265; 0.4981 0.7611 0.2396; 0.3282 0.6772 0.4775; 0.5140 0.9142 0.4829; 0.3214 0.4924 0.7326; 0.5149 0.7531 0.7247; 0.3400 0.6634 0.9773; 0.5018 0.9035 0.9822; 0.6688 0.9989 0.2349; 0.8362 0.2368 0.2420; 0.6680 0.1635 0.4760; 0.8348 0.4159 0.4846; 0.6716 0.0000 0.7252; 0.8328 0.2493 0.7217; 0.6843 0.1702 0.9897; 0.8346 0.4133 0.9736; 0.6585 0.4951 0.2327; 0.8366 0.7639 0.2387; 0.6701 0.6656 0.4836; 0.8353 0.9193 0.4837; 0.6840 0.5088 0.7313; 0.8355 0.7538 0.7243; 0.6709 0.6686 0.9751; 0.8477 0.9099 0.9800", "O": "0.1621 0.7644 0.2412"}}, "run_times": ["one route's r²SCAN+rVV10 relaxations and elastic bands in our DFT code, with starts and steps from PET-MAD (96 atoms): 723 s on 8 vCPUs (Intel Xeon).", "a search for paths with PET-MAD, and its r²SCAN+rVV10 saddles in our DFT code, 2 runs (96 atoms): 2,798 to 4,132 s each on 16 vCPUs (AMD EPYC, Intel Xeon).", "r²SCAN+rVV10 single points in our DFT code, with a search for lower electronic states and Bader charges (96 atoms): 1,343 s on 8 vCPUs (Intel Xeon).", "the phases, bands and saddle relaxed again in r²SCAN, in our DFT code, with steps from PET-MAD (96 atoms): 870 s on 8 vCPUs (Intel Xeon).", "r²SCAN single points in our DFT code, with a search for lower electronic states (96 atoms): 206 s on 8 vCPUs (AMD EPYC).", "the phases, bands and saddle relaxed again in PBEsol, in our DFT code, with steps from PET-MAD (96 atoms): 387 s on 8 vCPUs (Intel Xeon).", "PBEsol single points in our DFT code, with a search for lower electronic states (96 atoms): 81 s on 8 vCPUs (Intel Xeon).", "the phases, bands and saddle relaxed again in LDA, in our DFT code, with steps from PET-MAD (96 atoms): 317 s on 8 vCPUs (Intel Xeon).", "LDA single points in our DFT code, with a search for lower electronic states (96 atoms): 142 s on 8 vCPUs (Intel Xeon).", "HSE06 single points in our DFT code, with a search for lower electronic states (96 atoms): 687 s on 16 vCPUs (AMD EPYC).", "r²SCAN+rVV10 single points in our DFT code, with a search for lower electronic states and Berry phases (96 atoms): 575 s on 8 vCPUs (Intel Xeon).", "r²SCAN single points in our DFT code, with a search for lower electronic states and Berry phases (96 atoms): 380 s on 8 vCPUs (Intel Xeon).", "PBEsol single points in our DFT code, with a search for lower electronic states and Berry phases (96 atoms): 262 s on 8 vCPUs (Intel Xeon).", "LDA single points in our DFT code, with a search for lower electronic states and Berry phases (96 atoms): 89 s on 8 vCPUs (AMD EPYC)."]}